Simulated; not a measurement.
{"formula": "Sr2Cu4Ga3Ge", "space_group": "P-4m2", "property": "electric field gradients and quadrupole couplings", "method": {"name": "r²SCAN", "program": "dft", "known_error": "In our tests on 74 crystals, 83 quadrupole couplings of various elements lay typically 10% from the measured ones, and within 25% four times in five, though small ones can be far off."}, "notes": ["The gradients are for atoms at rest. Vzz is the tensor's principal value of largest size. A coupling is the size of eQVzz/h, for the isotope's tabulated quadrupole moment Q (Stone, IAEA, INDC(NDS)-0833, 2021). A site's number counts its element's sites in the structure's order."], "caution": "Some of these results are doubtful; see the notes after them.", "structure": {"cell": {"a": 4.3, "c": 10.115}, "sites": [["Sr", "2g", 0, 0.5, 0.2499], ["Cu", "1a", 0, 0, 0], ["Cu", "1b", 0.5, 0.5, 0], ["Cu", "2g", 0, 0.5, 0.6291], ["Ga", "1c", 0.5, 0.5, 0.5], ["Ga", "2g", 0, 0.5, 0.8828], ["Ge", "1d", 0, 0, 0.5]], "relaxed_in": "r²SCAN", "starting_structure": "a calculated one from the Alexandria database"}, "values": {"sites": {"Sr": {"Vzz_1e21_V_per_m2": -1.08, "asymmetry": 0.8, "isotope": "87Sr", "quadrupole_coupling_size_MHz": 7.98, "highest_NQR_line_MHz": 1.26}, "Cu1": {"Vzz_1e21_V_per_m2": 2.08, "asymmetry": 0.0, "Vzz_axis": "along c", "isotope": "63Cu", "quadrupole_coupling_size_MHz": 11.1, "highest_NQR_line_MHz": 5.55}, "Cu2": {"Vzz_1e21_V_per_m2": 2.22, "asymmetry": 0.0, "Vzz_axis": "along c", "isotope": "63Cu", "quadrupole_coupling_size_MHz": 11.8, "highest_NQR_line_MHz": 5.91}, "Cu3": {"Vzz_1e21_V_per_m2": 1.21, "asymmetry": 0.4, "Vzz_axis": "at right angles to c", "isotope": "63Cu", "quadrupole_coupling_size_MHz": 6.43, "highest_NQR_line_MHz": 3.3}, "Ga1": {"Vzz_1e21_V_per_m2": -7.05, "asymmetry": 0.0, "isotope": "69Ga", "quadrupole_coupling_size_MHz": 29.2, "highest_NQR_line_MHz": 14.6}, "Ga2": {"Vzz_1e21_V_per_m2": 0.55, "asymmetry": 0.47, "isotope": "69Ga", "quadrupole_coupling_size_MHz": 2.29, "highest_NQR_line_MHz": 1.19}, "Ge": {"Vzz_1e21_V_per_m2": -9.08, "asymmetry": 0.0, "isotope": "73Ge", "quadrupole_coupling_size_MHz": 43.0, "highest_NQR_line_MHz": 7.17}}}, "ground_state": {"method": "r²SCAN", "program": "dft", "energy_above_hull_meV_per_atom": 77, "magnetic_order": "none"}, "notes_on_the_results": {"notes": ["At Cu3, a coarser mesh of k-points changes the gradient by 10%.", "By Löwdin's projections, Cu1's d orbitals hold 9.70 electrons, and dxy + dx²−y² − (dxz + dyz)/2 − dz² is −0.02, with z along the axis of Vzz; Cu2's d orbitals hold 9.70 electrons, and dxy + dx²−y² − (dxz + dyz)/2 − dz² is −0.02, with z along the axis of Vzz; Cu3's d orbitals hold 9.69 electrons, and dxy + dx²−y² − (dxz + dyz)/2 − dz² is +0.02, with z along the axis of Vzz. These counts move charge from anions to cations, so they compare only between sites with like neighbours, and to about 0.03 electron. A positive imbalance makes Vzz more positive, but uneven p orbitals, which aren't counted, often outweigh it.", "At Sr, Ga1, Ga2 and Ge, a coarser mesh of k-points may change the gradient by up to a quarter, or by 0.04 × 10²¹ V/m² where it is small.", "Where the asymmetry is near 1, Vzz's sign and axis say little."]}, "run_times": {"this_property": ["r²SCAN single point with electric field gradients (10 atoms, 2,250 k-points): 42 s on 16 vCPUs (AMD EPYC).", "r²SCAN single point with electric field gradients (10 atoms, 968 k-points): 75 s on 4 vCPUs (AMD EPYC).", "r²SCAN single point (10 atoms, 486 k-points): 63 s on 4 vCPUs (AMD EPYC).", "Together these used 20 vCPU-minutes."]}}